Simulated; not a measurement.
{"formula": "Na2HgGeO4", "space_group": "Pmn2_1", "property": "effective masses", "method": {"name": "r²SCAN without spin–orbit coupling or phonons, as the bare bands' conductivity masses, averaged over each edge's carriers at 300 K", "program": "The DFT code and BoltzTraP2 26.3.1", "known_error": "We have no test on bands as narrow as its holes', whose masses depend strongly on the functional, and whose real carriers often hop as small polarons, while in our tests the electrons' masses of 12 semiconductors were 8% off HSE06's."}, "notes": ["A carrier's mass is the harmonic mean over directions.", "The distance to the next band is the least at one k-point, among the states within 0.1 eV of the edge.", "Spin–orbit coupling on its heavy atoms can change the masses markedly.", "Coordinates of k are in the reciprocal axes of the conventional cell.", "The remaining notes are on the crystal's structure and ground state.", "The gap in r²SCAN is typically 20 to 30% too narrow, by our tests."], "caution": "Some of these results are doubtful; see the notes after them.", "structure": {"cell": {"a": 6.786, "b": 6.206, "c": 5.599}, "sites": [["Na", "4b", 0.246, 0.1655, 0], ["Hg", "2a", 0, 0.3463, 0.4999], ["Ge", "2a", 0, 0.6656, 0.0078], ["O", "2a", 0, 0.3974, 0.9067], ["O", "2a", 0, 0.6726, 0.3211], ["O", "4b", 0.2093, 0.8097, 0.9052]], "relaxed_in": "r²SCAN", "starting_structure": "a calculated one from the Alexandria database"}, "values": {"electron_mass_mₑ": 0.36, "electron_masses_by_direction_mₑ": {"along a": 0.27, "along c": 0.4, "along b": 0.44}, "electron_density_of_states_mass_mₑ": 0.35, "effective_density_of_conduction_states_at_300_K_per_cm3": 5.3e+18, "conduction_bottom_at": "Γ", "distance_to_the_next_conduction_band_eV": 1.85, "hole_mass_mₑ": 8.9, "hole_masses_by_direction_mₑ": {"along c": 6.5, "along a": 6.6, "along b": 35}, "hole_density_of_states_mass_mₑ": 20, "effective_density_of_valence_states_at_300_K_per_cm3": 2.2e+21, "valence_top_at": "zone-boundary point k = (0.5, 0, 0.5)", "distance_to_the_next_valence_band_eV": 0.0}, "ground_state": {"method": "r²SCAN", "program": "dft", "energy_above_hull_meV_per_atom": 35, "magnetic_order": "none"}, "notes_on_the_results": {"notes": ["The valence band comes within 0.02 eV of its top at Γ too.", "Two bands meet at the valence top, to within 5 meV.", "HSE06 puts the valence top near k = (0.43, 0.5, 0.04), so the holes' masses may differ from these."]}, "run_times": {"this_property": ["r²SCAN single point with band energies, 6 runs (16 atoms, 48 k-points): from 17 s (bands at 54 k-points) to 45 s (bands at 320 k-points) on 16 vCPUs (Intel Xeon), summing to 2.8 min.", "r²SCAN single point with band energies (16 atoms, 48 k-points, bands at 1 k-point): 19 s on 4 vCPUs (Intel Xeon).", "BoltzTraP2, band interpolation and Boltzmann transport (16 atoms, 9 bands, 635 irreducible k-points): 20 s on 4 vCPUs (AMD EPYC).", "Together these used 47 vCPU-minutes."]}}